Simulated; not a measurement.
{"formula": "La3Al2RhO9", "space_group": "P-3m1", "property": "phonon spectrum", "method": {"name": "harmonic phonons by finite displacements in r²SCAN", "program": "Our DFT code for the forces and phonopy 4.13 for the interpolation, with our own scripts for the force constants and sums", "known_error": "In our tests of r²SCAN, 11 of 136 crystals with a measured structure had an imaginary mode, and in 7 crystals whose lowest mode was at 20i to 73i cm⁻¹, VASP's lay within 9 cm⁻¹ of it."}, "notes": ["The force constants are from frozen waves at 4 distinct wavevectors, on a superlattice that is at least 10 Å across.", "The LO–TO splitting is from Born charges and ε∞ found by perturbation theory in our DFT code with r²SCAN.", "The zone's boundary is listed only where a wave doubles the cell.", "The dispersion's lines are in the reciprocal axes of the conventional cell, and run from Γ up to the wave that doubles the primitive cell. A point with * is interpolated, which is least sure for the lowest branches, and can make a real mode imaginary. At ζ = 0 the longitudinal modes have their shift for that direction.", "A negative frequency is an imaginary one.", "The remaining notes are on the crystal's structure and ground state.", "In our tests on compounds of Rh, Ir, Pd, Pt or Au with oxygen or a halogen, the gap in r²SCAN was typically 30 to 50% narrower than HSE06's, which may itself be too wide."], "caution": "Some of these results are doubtful; see the notes after them.", "values": {"has_imaginary_modes": true, "most_imaginary_frequency_cm-1": -185, "most_imaginary_at": "A", "highest_frequency_cm-1": 814, "optical_frequencies_at_gamma_cm-1": [-110, -57, 35, 35, 53, 53, 104, 106, 106, 109, 109, 111, 117, 117, 127, 251, 251, 260, 296, 296, 326, 328, 328, 371, 392, 402, 402, 439, 439, 465, 465, 481, 496, 560, 560, 673, 678, 678, 702, 702, 803, 809], "frequencies_at_zone_boundary_cm-1": {"A": [-185, -182, -182, 77, 77, 84, 84, 111, 112, 112, 127, 129, 129, 132, 164, 164, 167, 226, 240, 274, 274, 277, 277, 278, 332, 332, 400, 405, 405, 416, 441, 441, 468, 468, 507, 552, 581, 581, 637, 637, 721, 721, 761, 793, 814], "M": [-139, 73, 82, 84, 90, 94, 112, 114, 135, 137, 144, 145, 169, 174, 178, 204, 242, 252, 261, 263, 267, 273, 284, 288, 345, 353, 366, 368, 375, 412, 425, 446, 483, 488, 502, 562, 583, 601, 635, 665, 672, 720, 767, 787, 802], "L": [-30, 61, 76, 76, 83, 92, 105, 109, 124, 126, 155, 158, 166, 171, 181, 185, 200, 220, 240, 267, 295, 302, 327, 329, 340, 346, 367, 373, 379, 395, 401, 415, 486, 486, 526, 539, 562, 628, 649, 670, 672, 703, 749, 793, 803]}, "dispersion_cm-1": {"(ζ, 0, 0)": {"ζ = 0": [-110, -57, 0, 0, 0, 35, 37, 53, 53, 104, 106, 106, 109, 111, 112, 117, 127, 217, 251, 252, 260, 296, 321, 326, 328, 328, 371, 392, 402, 419, 439, 465, 465, 481, 496, 528, 560, 563, 673, 678, 702, 702, 761, 803, 809], "ζ = 1/4*": [-127, 25, 62, 65, 85, 93, 94, 104, 112, 115, 122, 122, 124, 143, 153, 163, 174, 226, 237, 268, 282, 291, 294, 310, 328, 338, 354, 402, 402, 417, 420, 454, 475, 480, 501, 550, 569, 588, 644, 656, 701, 714, 767, 798, 802], "ζ = 1/2": [-139, 73, 82, 84, 90, 94, 112, 114, 135, 137, 144, 145, 169, 174, 178, 204, 242, 252, 261, 263, 267, 273, 284, 288, 345, 353, 366, 368, 375, 412, 425, 446, 483, 488, 502, 562, 583, 601, 635, 665, 672, 720, 767, 787, 802]}, "(ζ, ζ, 0)": {"ζ = 0": [-110, -57, 0, 0, 0, 35, 37, 53, 53, 104, 106, 106, 109, 111, 112, 117, 127, 217, 251, 252, 260, 296, 321, 326, 328, 328, 371, 392, 402, 419, 439, 465, 465, 481, 496, 528, 560, 563, 673, 678, 702, 702, 761, 803, 809], "ζ = 1/3*": [39, 67, 71, 71, 74, 74, 107, 107, 113, 130, 140, 140, 180, 180, 215, 235, 254, 254, 255, 267, 267, 291, 297, 297, 320, 320, 322, 403, 417, 420, 420, 435, 435, 509, 509, 555, 561, 652, 652, 669, 669, 669, 756, 800, 800], "ζ = 1/2": [-139, 73, 82, 84, 90, 94, 112, 114, 135, 137, 144, 145, 169, 174, 178, 204, 242, 252, 261, 263, 267, 273, 284, 288, 345, 353, 366, 368, 375, 412, 425, 446, 483, 488, 502, 562, 583, 601, 635, 665, 672, 720, 767, 787, 802]}, "(0, 0, ζ)": {"ζ = 0": [-110, -57, 0, 0, 0, 35, 35, 53, 53, 106, 106, 109, 109, 111, 117, 117, 123, 217, 251, 251, 260, 296, 296, 328, 328, 349, 371, 402, 402, 438, 439, 439, 465, 465, 496, 546, 560, 560, 678, 678, 702, 702, 754, 806, 809], "ζ = 1/4*": [-164, -149, -149, 48, 48, 82, 97, 97, 111, 111, 113, 118, 118, 124, 129, 152, 152, 218, 252, 260, 260, 287, 287, 313, 331, 331, 390, 404, 404, 426, 440, 440, 466, 466, 502, 549, 569, 569, 657, 657, 714, 714, 757, 799, 813], "ζ = 1/2": [-185, -182, -182, 77, 77, 84, 84, 111, 112, 112, 127, 129, 129, 132, 164, 164, 167, 226, 240, 274, 274, 277, 277, 278, 332, 332, 400, 405, 405, 416, 441, 441, 468, 468, 507, 552, 581, 581, 637, 637, 721, 721, 761, 793, 814]}}, "density_of_states": {"bin_width_cm-1": 50, "percent_of_modes": [1, 11, 13, 8, 6, 8, 8, 6, 8, 4, 5, 3, 3, 5, 3, 4, 2], "percent_imaginary": 3.2}, "mean_frequency_cm-1": null, "zero_point_energy_meV_per_atom": null, "vibrational_entropy_J_per_K_mol_atoms": null, "isochoric_heat_capacity_J_per_K_mol_atoms": null}, "structure": {"cell": {"a": 5.419, "c": 6.669}, "sites": [["La", "1a", 0, 0, 0], ["La", "2d", "1/3", "2/3", 0.3372], ["Al", "2d", "1/3", "2/3", 0.8431], ["Rh", "1b", 0, 0, 0.5], ["O", "3e", 0.5, 0, 0], ["O", "6i", 0.1722, 0.8278, 0.6757]], "relaxed_in": "r²SCAN", "starting_structure": "a calculated one from the Alexandria database"}, "ground_state": {"method": "r²SCAN", "program": "our DFT code", "energy_above_hull_meV_per_atom": 43, "magnetic_order": "none"}, "notes_on_the_results": {"notes": ["There are imaginary modes at 4 of the 4 wavevectors that were calculated. The lowest calculated mode is 185i cm⁻¹ at A. It has 100% of its kinetic energy on O, and moves the atoms mostly perpendicular to c. O moves furthest. So the crystal would distort at 0 K, unless zero-point motion prevents it. Heat can make such a structure stable, which harmonic phonons can't show.", "The optical frequencies at Γ are without the shift of the longitudinal modes, which takes none above the highest.", "The sums over the modes don't count as values, since they need every mode to be real. With every imaginary mode, which is 3.2% of all, taken as a real one of the same size, the sums over the zone give a mean frequency of 341 cm⁻¹, a zero-point energy of 63.5 meV per atom, and at 298 K an entropy of 22.1 and a heat capacity of 19.3 J/(K·mol of atoms). The lowest gap in the spectrum runs from 721 to 736 cm⁻¹."]}, "run_times": {"this_property": ["Our DFT code, r²SCAN single point (15 atoms, 144 k-points): 13 s on 4 vCPUs (AMD EPYC).", "Our DFT code, r²SCAN single point, 56 runs: from 11 s (15 atoms, 144 k-points) to 35 s (30 atoms, 72 k-points) on 16 vCPUs (AMD EPYC), summing to 22 min.", "Our DFT code, r²SCAN DFPT permittivity and Born charges with their ground state (15 atoms, 100 k-points, further k-points of its own for the field's response): 15 s on 16 vCPUs (AMD EPYC).", "phonopy, phonon spectrum and thermal properties from given force constants (15 atoms): 4 s on 4 vCPUs (AMD EPYC).", "phonopy, phonon density of states from given force constants (15 atoms): 3 s on 4 vCPUs (AMD EPYC).", "phonopy, phonon dispersion from given force constants (15 atoms): 2 s on 4 vCPUs (AMD EPYC).", "Together these used 6.0 vCPU-hours."]}}